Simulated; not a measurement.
{"formula": "CaPd4In2Al", "space_group": "R-3m", "property": "orbital make-up of the electronic states", "method": {"name": "r²SCAN, with Löwdin's projections of the states", "program": "our DFT code", "known_error": "In our tests on 61 crystals, our DFT code and VASP agreed within 0.05 eV on a centre and 1 point on a share nine times in ten, but another choice of orbitals often changes a share by 10 to 60% of itself, and typically moves a centre by 0.1 eV, or by 0.3 for an early metal's d and 0.7 for a metal's p."}, "notes": ["Our DFT code projects the states on free atoms' orbitals, made orthogonal by Löwdin's method, and our own script averages over energy, so counts and shares are approximate.", "A shell's centre is the mean energy of the middle 80% of its filled states, over all its element's atoms, and its marks are the means around their 10% and 90% points. Its count includes its share of the bonds, so a formally empty shell has one too.", "Energies are from the Fermi level, and states are counted down to −12 eV, or −17 for In 5s, In 5p and Al 3p. A shell may have gaps between its marks, so its centre is a mean and needn't be a level. Weight in a distant band can pull a mark far out, and the centre too.", "Densities of states are of both spins, and are converged to about 5%, except beside narrow peaks and in dips. Those at the Fermi level are averaged over about 0.1 eV, so beside a steep edge they take in its tail.", "The rest of the states lies in shells that aren't named, such as most elements' outer s, or in no orbital, as between the atoms. Most metals' empty p shells aren't projected on, so their neighbours' counts and shares take in part of that weight.", "The empty d shell of Ca is projected on for the shares, and not for the counts.", "The d shell of Ca is wide enough to take in part of the neighbours' states, so its weight at the Fermi level can be too high.", "These states are calculated without spin–orbit coupling, which would split In 5p."], "structure": {"cell": {"a": 4.567, "c": 23.953}, "sites": [["Ca", "3a", 0, 0, 0], ["Pd", "6c", 0, 0, 0.1323], ["Pd", "6c", 0, 0, 0.3978], ["In", "6c", 0, 0, 0.2486], ["Al", "3b", 0, 0, 0.5]], "relaxed_in": "r²SCAN", "starting_structure": "a calculated one from the Alexandria database"}, "values": {"filled_shells": {"Pd 4d": {"electrons_per_atom": 9.4, "centre_eV": -3.32, "lower_mark_eV": -4.7, "upper_mark_eV": -2.1}, "In 5s": {"electrons_per_atom": 1.2, "centre_eV": -6.19, "lower_mark_eV": -8.1, "upper_mark_eV": -1.7}, "In 5p": {"electrons_per_atom": 2.3, "centre_eV": -2.99, "lower_mark_eV": -5.9, "upper_mark_eV": -0.5}, "Al 3p": {"electrons_per_atom": 2.0, "centre_eV": -4.06, "lower_mark_eV": -7.4, "upper_mark_eV": -0.8}}, "states_at_the_fermi_level_per_eV_per_atom": 0.32, "mean_states_per_eV_per_atom_in_ranges_from_the_fermi_level": {"−1.5 to 0 eV": 0.37, "−0.3 to 0 eV": 0.32, "0 to 0.3 eV": 0.32, "0 to 1.5 eV": 0.35}, "shares_at_the_fermi_level_percent": {"Pd 4d": 30, "In 5p": 30, "Ca 3d": 11, "Al 3p": 9, "In 5s": 6, "the rest": 14}, "states_at_the_fermi_level_per_eV_per_atom_of_its_element": {"Ca 3d": 0.27, "Pd 4d": 0.19, "In 5s": 0.081, "In 5p": 0.38, "Al 3p": 0.23}}, "ground_state": {"method": "r²SCAN", "program": "our DFT code", "energy_above_hull_meV_per_atom": 55, "magnetic_order": "none"}, "notes_on_the_results": {"notes": ["Within 1.5 eV of the Fermi level the density of states, per eV and atom and averaged over about 0.1 eV, is highest (0.48) at −0.75 eV. Within 1.5 eV of the Fermi level it is lowest (0.24) at −1.40 eV."]}, "run_times": {"this_property": ["Our DFT code, r²SCAN single point with density of states, 2 runs (8 atoms, 9×9×9 k-mesh, 17×17×17 k-mesh for the density of states): 19 to 27 s each on 16 vCPUs (AMD EPYC).", "Of these, the runs added for the analysis of the shells (methods run: r²SCAN) used 5.1 vCPU-minutes.", "Of these, the runs added for the analysis of the Fermi level (methods run: r²SCAN) used 7.2 vCPU-minutes.", "A calculation may also rest on runs that weren't added for it."]}}